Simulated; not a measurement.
{"property": "hyperfine couplings of a paramagnetic defect, as ESR and ENDOR would see them", "host": "wurtzite GaN", "formula": "GaN", "defect": "Ca on a site of Ga next to Mn on a site of Ga", "symbol": "Ca_Ga–Mn_Ga", "charge": 1, "spin_S": "1", "method": "Every coupling is calculated by DFT, and not measured, in the plane-wave PAW program VASP 6.6.1 (a patched build), with the tensors as in Szász, Hornos, Marsman and Gali (Phys. Rev. B 88, 075202). Each is under its method's name: the screened hybrid HSE06; DD-PBE0, an unscreened hybrid with a share of 1/ε∞ = 0.184 of exact exchange (with ε∞ from r²SCAN in our DFT code); the meta-GGA r²SCAN; or the GGA PBEsol. With less exact exchange a trapped carrier tends to spread further. The cell has 156 sites, on r²SCAN's lattice from our DFT code, with the Γ point alone, a cutoff of 405 eV and the PAW files Ca_sv_GW, Ga_d_GW, Mn_pv and N. The starting structure and the spin came from an earlier search over sites, shapes and spins, in r²SCAN and HSE06 in our DFT code. HSE06 relaxed it at that spin, aiming at forces under 0.05 eV/Å. Each method was then made self-consistent at that one structure and spin, from HSE06's orbitals. To show the one k-point's error, which is probably smaller in the hybrids, PBEsol was also run on a 2×2×2 Monkhorst–Pack mesh. The contact term includes VASP's perturbative term for the core's polarisation at Mn and N, which VASP finds with a GGA's potential in every method. It leaves out the frozen core's polarisation at Ca and Ga. No zero-field splitting is given, since this method can't give one for spins on heavier atoms or on separate anions. The calculation is scalar-relativistic, with no spin–orbit coupling, and so has no g shift and no orbital term. It has no vibrations either. Nuclear spins, moments and abundances are from EasySpin's table, after Stone (IAEA INDC(NDS)-0658 and 0650).", "lab_check": "For transition-metal guests' own nuclei, the method missed its check against 28 measured couplings: HSE06's median error in a coupling's size was 39%, with 8 within 30%. DD-PBE0's was 39%, r²SCAN's 51% and PBEsol's 48%. Even the 16 d³ and d⁵ ions of V to Fe, which have little orbital moment, were all too small in size in HSE06, by 30 to 57%. The 5 d⁷ and d⁸ ions of Co, Ni and Cu, whose orbital term is left out, were all too large, by 15 to 216%. For nuclei other than transition-metal guests' own, the method passed its check against 73 measured couplings of 45 centres: HSE06's median error in a coupling's size was 7%, with 65 within 30%. DD-PBE0's was 7%, r²SCAN's 10% and PBEsol's 19%. HSE06's median error in 16 measured quadrupole couplings' sizes was 8%, and 58 of 71 centres had the point group of their source's model. Signs weren't checked, and many of the measured values were read from abstracts or from others' tables. Another 8 measured centres have no finished calculation.", "known_error": "In tests in HSE06 on a few centres, the largest coupling of the atom with the most spin changed by up to 7% in a cell twice as large (5 centres, in SiC, AlN, Si₃N₄ and HfO₂), by up to 3% with a higher cutoff and finer grids (9 centres), and by under 1% when relaxed further (10). In the first two of those tests, weaker couplings changed by up to 11% and 6%. All of those were at the Γ point. For five more centres in smaller cells of InGaZnO₄, In₂O₃ and ZnO, three of them at a mean-value point, the higher cutoff and finer grids changed none by over 4%. In narrower gaps the spin reaches further, and the errors are larger: for Se⁺ in Si, in PBEsol, 512 sites on a mesh changed the nearest Si's coupling by about 20%, and a weaker one by over a factor of two. Each PAW file was tested on a few small radicals or free ions, against all-electron X2C in PySCF in the same functional, with the coupling's operator by our own code. Each isotope below has VASP's error in a for the worst test with s-like spin, and for the worst with pure p or d spin, whose a comes from polarisation alone, where there was such a test. Those errors are percentages of the all-electron HSE06 value, and a positive one lies on the side away from zero. With p or d spin, much of r²SCAN's and PBEsol's difference from HSE06 in a is this error in the core's treatment, so b and the atoms' spins compare the functionals more fairly. The field gradients weren't tested in that way. Quadrupole couplings of B, Zn, Ga, Ge and In may be somewhat off. Searching 61 defects again, with three times the random moves, found a lower state at 7 of their 183 stable charges (4%).", "definitions": "Couplings are for H = S·A·I, with the state's whole spin S, and include the sign of the isotope's magnetic moment. The isotropic part a is the contact term. The axial part b is half of the dipolar principal value of largest size, so an axial tensor has a + 2b along its axis and a − b across it. At g = 2, 28.0 MHz splits a line by 1 mT. Vzz is the electric field gradient's principal value of largest size, and η is |Vxx − Vyy|/|Vzz|. In the methods other than HSE06, b and Vzz are from the principal values whose axes lie nearest to HSE06's. An atom's spin is the net spin, in electrons, of all the space that is nearer to it than to any other atom, so a vacancy's is shared among its neighbours. The parts by angular momentum are those within its PAW sphere, which misses much of a diffuse orbital and can take in some of a neighbour's. Places are in Å from the defect's middle. They and the axes are in the Cartesian frame of the primitive cell below. A small v is a vacancy.", "notes": ["Spin lies in the d shell of Mn. Except in high-spin d⁵ and octahedral d³, the missing orbital term can change its couplings by up to a factor of three, or even their sign."], "structure_in_HSE06": {"in_words": "One Ca lies on a 4-fold site of Ga, with 4 N at 2.21 to 2.29 Å. One Mn lies on a 4-fold site of Ga, with 4 N at 1.73 to 1.83 Å. Those two atoms are 3.18 Å apart.", "atoms_as_element_x_y_z_spin": ["Ca 0.00 -0.92 1.29 0.00", "Mn 0.00 0.92 -1.29 2.15", "N 0.00 1.19 0.41 -0.03", "N 1.51 1.76 -1.88 -0.06", "N -1.51 1.76 -1.88 -0.06", "N 0.00 -0.84 -1.78 -0.07", "N -1.80 -2.01 0.64 0.00", "N 1.80 -2.01 0.64 0.00", "N 0.00 -0.98 3.52 0.00"]}, "spin_on_all_atoms_by_element": {"HSE06": {"Ca": 0.0, "Ga": 0.09, "Mn": 2.15, "N": -0.25}, "DD-PBE0": {"Ca": 0.0, "Ga": 0.1, "Mn": 2.01, "N": -0.11}, "r²SCAN": {"Ca": 0.01, "Ga": 0.11, "Mn": 1.91, "N": -0.02}, "PBEsol": {"Ca": 0.01, "Ga": 0.12, "Mn": 1.72, "N": 0.16}, "PBEsol on the mesh": {"Ca": 0.01, "Ga": 0.12, "Mn": 1.71, "N": 0.17}}, "isotopes": {"⁵⁵Mn": {"I": "5/2", "γ/2π_MHz/T": 10.529, "Q_barn": 0.33, "natural_abundance_percent": 100.0, "tests_on_radicals": {"with pure d spin": {"all_electron_a_in_HSE06_MHz": -291, "VASP's_error_percent": {"HSE06": -9, "r²SCAN": 13, "PBEsol": 0}}}}, "⁴³Ca": {"I": "7/2", "γ/2π_MHz/T": -2.869, "Q_barn": -0.0408, "natural_abundance_percent": 0.135, "tests_on_radicals": {"with s-like spin": {"all_electron_a_in_HSE06_MHz": -299, "VASP's_error_percent": {"HSE06": 2, "r²SCAN": 3, "PBEsol": 3}}, "VASP's_error_in_b_in_HSE06_percent": -3}}, "⁶⁹Ga": {"I": "3/2", "γ/2π_MHz/T": 10.248, "Q_barn": 0.171, "natural_abundance_percent": 60.108, "tests_on_radicals": {"with s-like spin": {"all_electron_a_in_HSE06_MHz": 1783, "VASP's_error_percent": {"HSE06": -1, "r²SCAN": -3, "PBEsol": 0}}, "with pure p spin": {"all_electron_a_in_HSE06_MHz": -310, "VASP's_error_percent": {"HSE06": 22, "r²SCAN": 31, "PBEsol": 5}}, "VASP's_error_in_b_in_HSE06_percent": -2}}, "¹⁴N": {"I": "1", "γ/2π_MHz/T": 3.078, "Q_barn": 0.02044, "natural_abundance_percent": 99.632, "tests_on_radicals": {"with s-like spin": {"all_electron_a_in_HSE06_MHz": 127, "VASP's_error_percent": {"HSE06": 2, "r²SCAN": 13, "PBEsol": 5}}, "with pure p spin": {"all_electron_a_in_HSE06_MHz": 26.2, "VASP's_error_percent": {"HSE06": 6, "r²SCAN": 67, "PBEsol": 22}}, "VASP's_error_in_b_in_HSE06_percent": 3}}}, "about_the_shells": "No symmetry was imposed on the runs. The approximate point group has those of the crystal's operations that keep the nearby atoms within 0.07 Å (0.2 Å in a flexible network, if its bonds match), and the main spins and their couplings within 15%, in HSE06 or on a mesh if one was run. Spins and tensors are averaged over it, since the supercell and its k-point often have less symmetry than the defect. Where they split like nuclei by more than that, the group found is too low. A shell is the nuclei of one element that lie about as far from the defect's middle and whose principal values match within about 5% of the largest, by symmetry or by chance. Its values are their mean, and its place, neighbours and axis are those of one of them. Only the defect's own atoms, those with the most spin and the most strongly coupled are given, and none that lies nearly as close to the defect's image in the next cell. The values are for one frozen structure, whose spin can be gathered on fewer atoms than ESR finds. A real centre that hops or tunnels between like distortions shows their average, and one on another of the host's sites may differ.", "approximate_point_group": "Cs", "shells": [{"nucleus": "⁵⁵Mn", "count": 1, "role": "the defect's own and the one with the most spin in HSE06", "place_Å": "0.00 0.92 -1.29", "neighbours": "4 N at 1.73 to 1.83 Å", "spin_on_each_atom": {"HSE06": 2.151, "DD-PBE0": 2.013, "r²SCAN": 1.91, "PBEsol": 1.716, "PBEsol on the mesh": 1.707}, "spin_in_its_sphere_in_HSE06": {"s": 0.015, "p": -0.005, "d": 2.114}, "isotropic_a_MHz": {"HSE06": -71.0, "DD-PBE0": -76.4, "r²SCAN": -55.6, "PBEsol": -80.0, "PBEsol on the mesh": -79.8}, "core's_part_of_a_in_HSE06_MHz": -264, "axial_b_MHz": {"HSE06": 14.9, "DD-PBE0": 15.2, "r²SCAN": 13.8, "PBEsol": 14.6, "PBEsol on the mesh": 14.9}, "principal_values_in_HSE06_MHz": [-101, -71.4, -41.2], "quadrupole_coupling_eQVzz/h_MHz": {"HSE06": 17.0, "DD-PBE0": 16.4, "r²SCAN": 16.7, "PBEsol": 15.0, "PBEsol on the mesh": 15.3}, "η_in_HSE06": 0.72}, {"nucleus": "⁴³Ca", "count": 1, "role": "the defect's own", "place_Å": "0.00 -0.92 1.29", "from_the_nearest_atom_with_the_most_spin_Å": 3.18, "neighbours": "4 N at 2.21 to 2.29 Å", "spin_on_each_atom": {"HSE06": 0.004, "DD-PBE0": 0.004, "r²SCAN": 0.005, "PBEsol": 0.007, "PBEsol on the mesh": 0.007}, "spin_in_its_sphere_in_HSE06": {"s": 0.002, "d": 0.002}, "isotropic_a_MHz": {"HSE06": -1.68, "DD-PBE0": -1.66, "r²SCAN": -1.64, "PBEsol": -1.55, "PBEsol on the mesh": -1.62}, "axial_b_MHz": {"HSE06": -0.15, "DD-PBE0": -0.17, "r²SCAN": -0.16, "PBEsol": -0.21, "PBEsol on the mesh": -0.21}, "principal_values_in_HSE06_MHz": [-1.98, -1.64, -1.42], "axis_of_b_in_HSE06": "0.00 0.76 -0.65", "quadrupole_coupling_eQVzz/h_MHz": {"HSE06": -2.14, "DD-PBE0": -2.15, "r²SCAN": -2.04, "PBEsol": -2.16, "PBEsol on the mesh": -2.14}, "η_in_HSE06": 0.03}, {"nucleus": "⁶⁹Ga", "count": 2, "place_Å": "-3.20 0.83 -1.23", "from_the_nearest_atom_with_the_most_spin_Å": 3.2, "neighbours": "4 N at 1.92 to 2.03 Å", "spin_on_each_atom": {"HSE06": 0.008, "DD-PBE0": 0.008, "r²SCAN": 0.009, "PBEsol": 0.01, "PBEsol on the mesh": 0.01}, "spin_in_its_sphere_in_HSE06": {"s": 0.003, "p": 0.006}, "isotropic_a_MHz": {"HSE06": 27.2, "DD-PBE0": 26.0, "r²SCAN": 29.3, "PBEsol": 29.8, "PBEsol on the mesh": 29.1}, "axial_b_MHz": {"HSE06": 1.88, "DD-PBE0": 2.05, "r²SCAN": 2.24, "PBEsol": 2.55, "PBEsol on the mesh": 2.57}, "principal_values_in_HSE06_MHz": [31.0, 25.5, 25.2], "axis_of_b_in_HSE06": "0.90 0.34 -0.28", "quadrupole_coupling_eQVzz/h_MHz": {"HSE06": 25.9, "DD-PBE0": 25.7, "r²SCAN": 24.7, "PBEsol": 24.4, "PBEsol on the mesh": 24.3}, "η_in_HSE06": 0.18}, {"nucleus": "⁶⁹Ga", "count": 2, "place_Å": "1.58 3.67 -1.23", "from_the_nearest_atom_with_the_most_spin_Å": 3.17, "neighbours": "4 N at 1.92 to 2.02 Å", "spin_on_each_atom": {"HSE06": 0.008, "DD-PBE0": 0.008, "r²SCAN": 0.009, "PBEsol": 0.01, "PBEsol on the mesh": 0.01}, "spin_in_its_sphere_in_HSE06": {"s": 0.003, "p": 0.006}, "isotropic_a_MHz": {"HSE06": 26.5, "DD-PBE0": 25.0, "r²SCAN": 27.5, "PBEsol": 26.7, "PBEsol on the mesh": 27.5}, "axial_b_MHz": {"HSE06": 1.93, "DD-PBE0": 2.05, "r²SCAN": 2.17, "PBEsol": 2.46, "PBEsol on the mesh": 2.44}, "principal_values_in_HSE06_MHz": [30.4, 24.8, 24.4], "axis_of_b_in_HSE06": "0.14 0.94 0.31", "quadrupole_coupling_eQVzz/h_MHz": {"HSE06": 23.2, "DD-PBE0": 23.0, "r²SCAN": 22.2, "PBEsol": 21.9, "PBEsol on the mesh": 21.8}, "η_in_HSE06": 0.27}, {"nucleus": "⁶⁹Ga", "count": 2, "place_Å": "1.66 1.86 1.33", "from_the_nearest_atom_with_the_most_spin_Å": 3.25, "neighbours": "4 N at 1.91 to 2.02 Å", "spin_on_each_atom": {"HSE06": 0.009, "DD-PBE0": 0.01, "r²SCAN": 0.011, "PBEsol": 0.012, "PBEsol on the mesh": 0.012}, "spin_in_its_sphere_in_HSE06": {"s": 0.003, "p": 0.006}, "isotropic_a_MHz": {"HSE06": 24.6, "DD-PBE0": 22.3, "r²SCAN": 25.5, "PBEsol": 23.6, "PBEsol on the mesh": 23.2}, "axial_b_MHz": {"HSE06": 2.05, "DD-PBE0": 2.31, "r²SCAN": 2.52, "PBEsol": 2.95, "PBEsol on the mesh": 2.91}, "principal_values_in_HSE06_MHz": [28.7, 22.7, 22.4], "axis_of_b_in_HSE06": "0.72 0.44 0.54", "quadrupole_coupling_eQVzz/h_MHz": {"HSE06": 31.8, "DD-PBE0": 31.6, "r²SCAN": 30.3, "PBEsol": 30.2, "PBEsol on the mesh": 30.3}, "η_in_HSE06": 0.36}, {"nucleus": "⁶⁹Ga", "count": 1, "place_Å": "0.00 -0.96 -3.85", "from_the_nearest_atom_with_the_most_spin_Å": 3.17, "neighbours": "4 N at 1.93 to 2.07 Å", "spin_on_each_atom": {"HSE06": 0.007, "DD-PBE0": 0.007, "r²SCAN": 0.008, "PBEsol": 0.009, "PBEsol on the mesh": 0.008}, "spin_in_its_sphere_in_HSE06": {"s": 0.003, "p": 0.005}, "isotropic_a_MHz": {"HSE06": 23.8, "DD-PBE0": 22.8, "r²SCAN": 26.6, "PBEsol": 26.6, "PBEsol on the mesh": 23.3}, "axial_b_MHz": {"HSE06": 1.52, "DD-PBE0": 1.62, "r²SCAN": 1.76, "PBEsol": 1.94, "PBEsol on the mesh": 2.02}, "principal_values_in_HSE06_MHz": [26.8, 22.4, 22.1], "axis_of_b_in_HSE06": "0.00 0.21 0.98", "quadrupole_coupling_eQVzz/h_MHz": {"HSE06": 29.9, "DD-PBE0": 29.7, "r²SCAN": 28.8, "PBEsol": 28.3, "PBEsol on the mesh": 28.3}, "η_in_HSE06": 0.03}, {"nucleus": "⁶⁹Ga", "count": 2, "place_Å": "1.68 -1.93 -1.23", "from_the_nearest_atom_with_the_most_spin_Å": 3.31, "neighbours": "4 N at 1.88 to 2.08 Å", "spin_on_each_atom": {"HSE06": 0.006, "DD-PBE0": 0.006, "r²SCAN": 0.007, "PBEsol": 0.007, "PBEsol on the mesh": 0.007}, "spin_in_its_sphere_in_HSE06": {"s": 0.003, "p": 0.004}, "isotropic_a_MHz": {"HSE06": 23.5, "DD-PBE0": 22.1, "r²SCAN": 24.8, "PBEsol": 24.0, "PBEsol on the mesh": 23.0}, "axial_b_MHz": {"HSE06": 1.35, "DD-PBE0": 1.45, "r²SCAN": 1.58, "PBEsol": 1.73, "PBEsol on the mesh": 1.75}, "principal_values_in_HSE06_MHz": [26.2, 22.3, 22.0], "axis_of_b_in_HSE06": "0.71 -0.66 0.24", "quadrupole_coupling_eQVzz/h_MHz": {"HSE06": 32.8, "DD-PBE0": 32.4, "r²SCAN": 31.2, "PBEsol": 30.6, "PBEsol on the mesh": 30.5}, "η_in_HSE06": 0.36}, {"nucleus": "¹⁴N", "count": 2, "place_Å": "-1.51 1.76 -1.88", "from_the_nearest_atom_with_the_most_spin_Å": 1.82, "neighbours": "1 Mn at 1.82 Å and 3 Ga at 2.02 to 2.03 Å", "spin_on_each_atom": {"HSE06": -0.059, "DD-PBE0": -0.033, "r²SCAN": -0.01, "PBEsol": 0.018, "PBEsol on the mesh": 0.018}, "spin_in_its_sphere_in_HSE06": {"s": -0.004, "p": -0.055}, "isotropic_a_MHz": {"HSE06": -3.24, "DD-PBE0": -2.54, "r²SCAN": -1.29, "PBEsol": -1.49, "PBEsol on the mesh": -1.51}, "core's_part_of_a_in_HSE06_MHz": 1.91, "axial_b_MHz": {"HSE06": -2.4, "DD-PBE0": -1.97, "r²SCAN": -1.55, "PBEsol": -1.23, "PBEsol on the mesh": -1.25}, "principal_values_in_HSE06_MHz": [-8.03, -1.38, -0.3], "axis_of_b_in_HSE06": "0.88 -0.37 0.29", "quadrupole_coupling_eQVzz/h_MHz": {"HSE06": 1.25, "DD-PBE0": 1.11, "r²SCAN": 0.94, "PBEsol": 0.67, "PBEsol on the mesh": 0.68}, "η_in_HSE06": 0.05}], "agreement_between_methods": {"about": "Each is against HSE06. The overlap is 1 − Σ|s − s′|/Σ(|s| + |s′|) over all atoms, and is 1 where their spins are the same. The counts and the mean are over the shells above that have a principal value of 5 MHz or more in HSE06, and the mean is of the changes' sizes, in the principal value whose axis lies nearest to that of HSE06's largest.", "DD-PBE0": {"overlap_of_the_atoms'_spins": 0.94, "shells_with_the_same_sign_of_a": "7 of 7", "same_strongest_shell": true, "mean_change_in_the_largest_principal_value_percent": 6}, "r²SCAN": {"overlap_of_the_atoms'_spins": 0.9, "shells_with_the_same_sign_of_a": "7 of 7", "same_strongest_shell": true, "mean_change_in_the_largest_principal_value_percent": 15}, "PBEsol": {"overlap_of_the_atoms'_spins": 0.81, "shells_with_the_same_sign_of_a": "7 of 7", "same_strongest_shell": true, "mean_change_in_the_largest_principal_value_percent": 14}}, "host_crystal": {"space_group": "P6_3mc", "primitive_cell_Å": ["3.1839 0.0000 0.0000", "-1.5920 2.7574 0.0000", "0.0000 0.0000 5.1846"], "supercell_matrix": [[3, -1, 1], [-2, -3, 2], [1, -2, -2]], "nearest_image_Å": 12.6}, "run_times": ["a rough start in PBEsol or PBEsol+U, an HSE06 relaxation, and the couplings in HSE06 and then in the three other methods, and in PBEsol on a mesh, in VASP (156 atoms): 11,642 s on 32 vCPUs (AMD EPYC)."]}